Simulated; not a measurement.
{"formula": "MgMnGa", "space_group": "P2_1/m", "property": "magnetocrystalline anisotropy and orbital moments", "method": {"name": "r²SCAN with spin–orbit coupling, in the projected form, by second variation, summed by tetrahedra", "program": "dft", "known_error": "On 20 ferromagnetic metals in our tests, given their measured structures and orders, it had the measured easy direction for 16 and the anisotropy constant within a factor of two for 10, but another order can reverse its sign. r²SCAN has no unique form for spins that can tilt. On 60 random magnets with small cells, in the DFT code but with smearing, older PAW data and coarser k-meshes, the spin–orbit part in its multicollinear form, which we trust less, differed from the projected form's by a median of 21%, and had the other sign for 6. In the projected form, second variation came within 10% of self-consistent runs for 56 of the 58 of those that had both."}, "notes": ["These values belong to the calculated collinear order, which may well not be the real one, and another order would have others.", "In the calculated order, spins are opposed in all of the Mn–Mn pairs at 2.68 Å and in none at 2.83 Å. The real crystal's pattern can be another.", "An element's sites are numbered as they come in the structure.", "The remaining notes are on the crystal's structure and ground state.", "r²SCAN can give a metal moments that are too large, or that the real one lacks, and can choose the wrong order.", "r²SCAN's large moments on Mn made several metals' volumes over 5% too large in our tests."], "caution": "The crystal's structure or ground state is in some doubt; see the notes after the results.", "values": {"anisotropy_constant_MJ_per_m3": 0.26, "anisotropy_energy_meV_per_magnetic_atom": 0.084, "easy_axis": "[1 0 0.68]", "hard_axis": "[1 0 −0.27]", "direction_is_clear_of_the_k_point_error": true, "orbital_moments_μB": {"spins along [1 0 0.68]": {"Mn": 0.012}, "spins along b": {"Mn": 0.011}}}, "structure": {"cell": {"a": 3.211, "b": 4.326, "c": 7.42, "beta": 91.08}, "sites": [["Mg", "2e", 0.2478, 0.25, 0.1263], ["Mn", "2e", 0.7277, 0.25, 0.4617], ["Ga", "2e", 0.2331, 0.25, 0.7458]], "relaxed_in": "r²SCAN", "starting_structure": "a calculated one from the Alexandria database"}, "ground_state": {"method": "r²SCAN", "program": "dft", "energy_above_hull_meV_per_atom": 24, "magnetic_order": "antiferromagnetic"}, "notes_on_the_results": {"notes": ["Spin–orbit coupling is added to the collinear state by second variation. In r²SCAN the spin moments within atomic spheres are Mn ±3.76, Ga ±0.07 μB.", "The easiest direction is [1 0 0.68]. Spins along b cost 0.084 meV per magnetic atom more, and along [1 0 −0.27], the hardest, 0.136. The barrier between the first two is K = 0.262 MJ/m³, to within about 0.007 from the k-points and how they are summed.", "In meV per magnetic atom, the energy along b less that along [1 0 0.68] is made of +0.071 from spin–orbit coupling in second variation with smearing, +0.004 from removing the smearing and +0.010 from the dipolar fields between the atoms (without a sample's shape). Half the change in each element's spin–orbit energy is Mg +0.000, Mn +0.062, Ga +0.008. That splits what two elements cause together equally between them, and would add up to the first part if second order were exact.", "Orbital moments are means over a site's atoms, projected on orthogonalised (Löwdin) atomic orbitals, in second variation, and positive where parallel to the atom's spin.", "The dipolar part is summed over the spin density of the run without spin–orbit coupling. It leaves out each atom's field on itself, taking an atom to be all the points that lie nearest to it. With touching spheres as the atoms, it would be +0.013 meV per magnetic atom, in place of +0.010.", "In its projected form, r²SCAN sees the spin density only along the direction that is being tested, so a tilt of the spins away from that direction has no exchange field.", "The finest k-mesh has 1,600 points. The directions' energies are summed on it by tetrahedra, which have no smearing but converge more slowly with the k-mesh. The density, the spin and orbital moments and the elements' shares have a Gaussian smearing of 0.1 eV. The PAW data and the cutoff, of 528 eV, are the defaults of the DFT code.", "The anisotropy is for 0 K, and includes the dipolar energy. We haven't tested the orbital moments against measurements. The anisotropy belongs to the distorted crystal, and can be quite different in space group P4/nmm, with which the relaxation began.", "The remaining notes are on the crystal's structure and ground state.", "The crystal's relaxation began in space group P4/nmm with 6 atoms in the primitive cell, and didn't keep that symmetry.", "The crystal lies 24 meV per atom above another structure of this formula, one from our own calculations in space group Imma.", "The pattern of the opposed spins is in doubt, since the order that was lowest in rougher runs seems to lack a change of structure by which the ground state gained."]}, "run_times": {"this_property": ["r²SCAN single point (12 atoms, 200 k-points, spin-polarised): 32 s on 8 vCPUs (Intel Xeon).", "NumPy and SciPy, dipolar sum over the spin density: 6 s on 8 vCPUs (Intel Xeon).", "r²SCAN single point with force-theorem magnetic anisotropy, continued from the converged state (12 atoms, 200 k-points, 1,600-point k-mesh for the non-self-consistent bands, spin-polarised): 10 min on 8 vCPUs (Intel Xeon).", "Together these used 87 vCPU-minutes."]}}